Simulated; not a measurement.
{"formula": "CoNiAl2", "space_group": "P4/mmm", "property": "surface energy and work function", "of": {"face": "(1 0 0)", "terminations": ["CoNi, with 2 Al at 1.43 Å beneath it as cut", "2 Al, with CoNi at 1.43 Å beneath it as cut"]}, "method": {"name": "r²SCAN on a slab", "program": "dft", "known_error": "In our r²SCAN tests on four faces of Fe and Ni, work functions were 0.25 to 1.0 eV too low, and Fe's mean surface energy matched measurement; other magnets' are untested."}, "notes": ["The slab was started in the crystal's magnetic order, and no other was tried at the face.", "The surface stress is rough: in our test on one face of a metal, it went from 0.8 to 1.9 N/m with the mesh and the thickness.", "The moments are sizes, for each element's outermost atoms, however deep those lie. Each is within a sphere whose radius is about 0.4 of its atom's shortest bond, so a change in that bond at the face changes the value by that alone.", "The slab's two sides differ, so its energy and stress are their means, and any pair of numbers is in the order of the terminations.", "The slab is bare and stoichiometric. A learned potential (PET-OMat) chose its cut and starting positions, from which r²SCAN relaxed it, with its middle held. A reconstruction may have been missed, and no other thickness was tried.", "The remaining notes are on the crystal's structure and ground state.", "r²SCAN can give a metal moments that are too large, or that the real one lacks, and can choose the wrong order."], "structure": {"cell": {"a": 2.869, "c": 5.641}, "sites": [["Co", "1a", 0, 0, 0], ["Ni", "1b", 0, 0, 0.5], ["Al", "2h", 0.5, 0.5, 0.2446]], "relaxed_in": "r²SCAN", "starting_structure": "a calculated one from the Materials Project", "slab": {"atoms": 16, "thickness_A": 11.5, "surface_cell": {"a": 2.87, "b": 5.64, "gamma": 90.0}}}, "values": {"mean_surface_energy_J_per_m2": 2.7, "work_function_eV": [4.5, 3.86], "mean_tensile_surface_stress_averaged_over_directions_N_per_m": 2.5, "outer_atoms_move_out_from_slab_middle_A": [{"Co": 0.14, "Ni": -0.05}, {"Al": -0.05}], "moment_within_spheres_of_topmost_atoms_μB": [{"Co": 1.78}, {"Co": 0.98}], "their_moment_within_spheres_in_the_crystal_μB": [{"Co": 0.77}, {"Co": 0.77}]}, "ground_state": {"method": "r²SCAN", "program": "dft", "energy_above_hull_meV_per_atom": 0, "magnetic_order": "ferromagnetic"}, "notes_on_the_results": {"notes": ["The cut breaks 24.7 Co–Al (2.45 Å), 24.7 Ni–Al (2.49 Å), 12.4 Al–Al (2.87 Å), 6.2 Co–Co (2.87 Å) and 6.2 Ni–Ni (2.87 Å) bonds per nm², for the two new faces together.", "Another cut of this face gives 2.76 J/m²."]}, "run_times": {"this_property": ["The learned potential PET-OMat, first guess at the structure, which DFT may not use (4 atoms): 13 s on 4 vCPUs (Intel Xeon).", "The learned potential PET-OMat, screening and relaxations of candidate slabs, 3 runs (at most 96 atoms): from 23 s (1 face) to 2.1 min (14 faces) on 16 vCPUs (AMD EPYC), summing to 2.9 min.", "r²SCAN relaxation in a fixed cell, 5 runs (spin-polarised, cell with vacuum): from 20 s (12 atoms, 169 k-points, 5 steps) to 44 s (24 atoms, 65 k-points, 5 steps) on 16 vCPUs (AMD EPYC), summing to 2.6 min.", "r²SCAN single point, 6 runs (spin-polarised): from 18 s (12 atoms, 361 k-points, cell with vacuum) to 46 s (24 atoms, 190 k-points, cell with vacuum) on 16 vCPUs (AMD EPYC), summing to 3.4 min.", "r²SCAN single point, 3 runs (4 atoms, spin-polarised): from 20 s (4,332 k-points) to 50 s (4,389 k-points) on 4 vCPUs (AMD EPYC), summing to 1.7 min.", "Together these used 2.5 vCPU-hours.", "These runs were for 5 cuts of its faces together."]}}